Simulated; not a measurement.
{"formula": "CuCoTe4", "space_group": "C2/m", "property": "plasma frequency and Fermi velocity", "method": {"name": "r²SCAN", "program": "The DFT code and BoltzTraP2 26.3.1", "known_error": "In our tests on 28 metals, its plasma frequencies missed the measured ones by 13% in the median and were mostly too high, most of all in the magnets Fe and FeSn, at 1.7 and 2.6 times the measured."}, "notes": ["BoltzTraP2 interpolated the bands from 1180 irreducible k-points. The sums over the Fermi surface are at 300 K, without spin–orbit coupling. The plasma frequency is Drude's, unscreened. All electrons are taken to have one mean free path λ, which isn't calculated. Correlations that make electrons heavier are left out."], "structure": {"cell": {"a": 12.485, "b": 3.881, "c": 6.945, "beta": 122.49}, "sites": [["Cu", "2a", 0, 0, 0], ["Co", "2d", 0, 0.5, 0.5], ["Te", "4i", 0.1142, 0, 0.4357], ["Te", "4i", 0.3615, 0, 0.0692]], "relaxed_in": "r²SCAN", "starting_structure": "a calculated one from the Alexandria database"}, "values": {"plasma_frequency_eV": 3.75, "rms_fermi_velocity_1e5_m_per_s": 5.85, "resistivity_times_mean_free_path_1e-16_ohm_m2": 22.1, "lowest_plasma_frequency_eV": 2.46, "highest_plasma_frequency_eV": 4.38, "resistivity_times_mean_free_path_along_best_axis_1e-16_ohm_m2": 17.1, "resistivity_times_mean_free_path_along_worst_axis_1e-16_ohm_m2": 38.4}, "ground_state": {"method": "r²SCAN", "program": "dft", "energy_above_hull_meV_per_atom": 41, "magnetic_order": "none"}, "notes_on_the_results": {"notes": ["The plasma frequency is 4.38 eV along b, 4.11 at 3° from a and 2.46 at 3° from the normal to the ab plane, with a root mean square of 3.75. On their own k-mesh, these sums have 0.37 states per eV and atom at the Fermi level.", "The resistivity times λ is 17.1 × 10⁻¹⁶ Ω m² along b, 19.5 at 7° from a and 38.4 at 7° from the normal to the ab plane, with a harmonic mean of 22.1."]}, "run_times": {"this_property": ["r²SCAN single point with band energies (6 atoms, 300 k-points, bands at 152 k-points): 15 s on 4 vCPUs (AMD EPYC).", "r²SCAN single point with band energies, 4 runs (6 atoms, 300 k-points): from 13 s (bands at 432 k-points) to 36 s (bands at 1,180 k-points) on 16 vCPUs, summing to 80 s.", "BoltzTraP2, band interpolation and Boltzmann transport, 3 runs (6 atoms, 4 bands): from 4 s (152 irreducible k-points) to 7 s (1,180 irreducible k-points) on 4 vCPUs (Intel Xeon), summing to 16 s.", "Together these used 23 vCPU-minutes."]}}